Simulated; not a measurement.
{"formula": "In0.625Ga0.375Se", "space_group": "R3m", "property": "random alloy", "of": {"alloy": "In1-xGaxSe", "x": 0.375}, "method": {"name": "r²SCAN+rVV10 on a special quasirandom cell of 96 atoms, at 0 K and without the entropy of mixing; the gap is HSE06's without spin–orbit coupling, self-consistent on one k-point, plus what a dense mesh adds in the end members, and with degenerate band edges averaged", "program": "The DFT code, and icet 4.0 for the arrangement", "known_error": "In our tests on 150 semiconductors to which it gave 1 to 4 eV, HSE06 missed the measured gap by 0.3 eV on average, and was up to about 1 eV too narrow in ionic ones; in 15 alloys, mostly of tetrahedral semiconductors, its bowing was 0.2 eV off on average."}, "notes": ["The gap with spin–orbit coupling is HSE06's, less the 0.02 eV that the coupling takes from the end members' gaps in r²SCAN+rVV10, in proportion.", "The distances are means over each shared site's 4 nearest atoms.", "Ga is spread evenly over 2 kinds of site, though real atoms may prefer one.", "The formation energy is relative to α-Ga, fcc In and trigonal Se.", "Our list of phases has no other structure of this formula, so none was compared.", "Coordinates of k are in the reciprocal axes of the conventional cell."], "structure": {"cell": {"a": 3.918, "c": 24.93}, "sites": [[{"In": 0.625, "Ga": 0.375}, "3a", 0, 0, 0], [{"In": 0.625, "Ga": 0.375}, "3a", 0, 0, 0.1065], ["Se", "3a", 0, 0, 0.2842], ["Se", "3a", 0, 0, 0.489]], "relaxed_in": "r²SCAN+rVV10", "starting_structure": "one between the relaxed InSe and GaSe, both begun in the structure of InSe, which is a calculated one from the Materials Project"}, "values": {"band_gap_eV": 1.36, "band_gap_with_spin_orbit_eV": 1.34, "gap_type": "direct", "valence_top_at": "zone-boundary point k = (0, 0, 1.5)", "conduction_bottom_at": "zone-boundary point k = (0, 0, 1.5)", "bowing_at_this_x_eV": 0.2, "end_members_gaps_in_this_structure_eV": {"InSe": 1.15, "GaSe": 1.85}, "mixing_energy_meV_per_atom": 11.7, "interaction_parameter_eV_per_shared_site": 0.1, "formation_energy_eV_per_atom": -0.651, "density_g_per_cm3": 5.32, "volume_Å3_per_atom": 27.61, "volume_above_vegards_law_percent": 0.3, "mean_nearest_neighbour_distances_Å": {"In–In": 2.77, "In–Ga": 2.62, "In–Se": 2.64, "Ga–Ga": 2.47, "Ga–Se": 2.47}}, "ground_state": {"method": "r²SCAN+rVV10", "program": "dft", "energy_above_hull_meV_per_atom": 12}, "notes_on_the_results": {"notes": ["The structure is the supercell's average, in InSe's symmetry, and the atoms lie up to 0.24 Å from its sites. A learned potential took the relaxation's first steps, and DFT finished it."]}, "run_times": {"this_property": ["r²SCAN+rVV10 single point, 5 runs (4 atoms): from 8 s (192 k-points) to 13 s (100 k-points, spin-polarised) on 4 vCPUs (AMD EPYC), summing to 52 s.", "r²SCAN+rVV10 relaxation, 6 runs (4 atoms): from 12 s (64 k-points, 4 steps) to 43 s (392 k-points, 5 steps) on 4 vCPUs (AMD EPYC), summing to 2.4 min.", "r²SCAN+rVV10 relaxation (96 atoms, 2×2×2 k-mesh, 6 steps): 48 min on 16 vCPUs (Intel Xeon).", "r²SCAN+rVV10 single point with band energies, 7 runs (4 atoms): from 4 s (100 k-points, bands at 12 k-points) to 13 s (242 k-points, bands at 150 k-points) on 4 vCPUs (AMD EPYC), summing to 48 s.", "r²SCAN+rVV10 single point with band energies (96 atoms, 1 k-point, bands at 1 k-point): 2.6 min on 16 vCPUs (Intel Xeon).", "The learned potential PET-MAD, first guess at the structure, which DFT may not use (4 atoms): 14 s on 4 vCPUs (Intel Xeon).", "The learned potential PET-MAD, relaxations of the shaken end members, with the choice of their supercell (96 atoms): 62 s on 4 vCPUs (Intel Xeon).", "HSE06 single point with band energies, 4 runs (4 atoms, bands at 3 k-points): from 18 s (24 k-points) to 71 s (196 k-points) on 16 vCPUs (AMD EPYC), summing to 2.9 min.", "icet and the learned potential PET-MAD, search for a special quasirandom structure, and its relaxation to start DFT from (96 atoms): 46 s on 4 vCPUs (Intel Xeon).", "r²SCAN+rVV10+SOC single point with band energies, 2 runs (4 atoms, 24 k-points, bands at 3 k-points): 14 to 17 s each on 4 vCPUs (AMD EPYC).", "HSE06 single point with unfolded bands (96 atoms, 1 k-point, bands at 1 k-point): 14 min on 32 vCPUs (AMD EPYC).", "Together these used 22 vCPU-hours.", "Its runs, timed or not, include those on its pure end members."]}}